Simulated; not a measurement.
{"formula": "CaLaCuSe2S", "space_group": "Cmcm", "property": "surface energy and band edges", "of": {"face": "(0 1 0)", "termination": "Ca, with 2 Se at 1.39 Å beneath it as cut"}, "method": {"name": "r²SCAN on a slab, with HSE06 for the band edges that are marked so", "program": "dft", "known_error": "In our tests on ten faces, ionisation energies were on average 0.4 eV off in HSE06 and 0.8 in r²SCAN, and up to 1.1 and 1.7 too low (MgO), and seven faces' affinities 0.3 and 0.4 eV off on average, and up to 0.9 and 1.2; the surface energy is untested."}, "notes": ["The band edges are the crystal's own, and leave out the face's states in the gap.", "The cut isn't flat, but goes round some atoms.", "The cut breaks 9.0 Ca–S (2.93 Å) bonds per nm², for the two new faces together.", "The slab is bare and stoichiometric. A learned potential (PET-OMat) chose its cut and starting positions, from which r²SCAN relaxed it, with its middle held. A reconstruction may have been missed.", "The remaining notes are on the crystal's structure and ground state.", "r²SCAN puts Cu's and Ag's filled d levels too high, so such a compound's gap is typically 0.6 to 1.1 eV too narrow, and can close."], "structure": {"cell": {"a": 4.055, "b": 12.943, "c": 10.976}, "sites": [["Ca", "4c", 0, 0.2576, 0.25], ["La", "4a", 0, 0, 0], ["Cu", "4c", 0, 0.5228, 0.25], ["Se", "8f", 0, 0.3496, 0.5848], ["S", "4c", 0, 0.9208, 0.25]], "relaxed_in": "r²SCAN", "starting_structure": "a calculated one from the Open Quantum Materials Database", "slab": {"atoms": 36, "thickness_A": 19.4, "surface_cell": {"a": 4.06, "b": 10.98, "gamma": 90.0}}}, "values": {"surface_energy_J_per_m2": 0.49, "ionisation_energy_eV": 3.99, "electron_affinity_eV": 2.57, "ionisation_energy_hse06_eV": 4.39, "electron_affinity_hse06_eV": 2.53, "gap_at_face_eV": 1.22, "filled_surface_states_above_valence_top_eV": 0.2, "tensile_surface_stress_averaged_over_directions_N_per_m": -0.9, "outer_atoms_move_out_from_slab_middle_A": {"Ca": -0.75}}, "ground_state": {"method": "r²SCAN", "program": "dft", "energy_above_hull_meV_per_atom": 74, "magnetic_order": "none"}, "run_times": {"this_property": ["The learned potential PET-OMat, first guess at the structure, which DFT may not use (12 atoms): 8 s on 4 vCPUs (Intel Xeon).", "The learned potential PET-OMat, screening and relaxations of candidate slabs, 3 runs (at most 128 atoms): from 46 s (1 face) to 7.5 min (14 faces) on 16 vCPUs (AMD EPYC), summing to 9.0 min.", "r²SCAN relaxation in a fixed cell, 6 runs (cell with vacuum): from 22 s (36 atoms, 8 k-points, 6 steps) to 59 s (48 atoms, 8 k-points, 8 steps) on 16 vCPUs (AMD EPYC), summing to 4.0 min.", "r²SCAN single point, 5 runs: from 17 s (48 atoms, 4 k-points, cell with vacuum) to 45 s (72 atoms, 6 k-points, cell with vacuum) on 16 vCPUs (AMD EPYC), summing to 2.5 min.", "r²SCAN single point, 8 runs: from 13 s (12 atoms, 54 k-points) to 48 s (24 atoms, 10 k-points, cell with vacuum) on 4 vCPUs (AMD EPYC), summing to 3.9 min.", "r²SCAN single point with band energies, 3 runs (cell with vacuum): from 34 s (36 atoms, 10 k-points, bands at 21 k-points) to 1.9 min (72 atoms, 6 k-points, bands at 14 k-points) on 16 vCPUs (AMD EPYC), summing to 4.0 min.", "r²SCAN single point with band energies, 2 runs (12 atoms, bands at 1 k-point): 10 s (24 k-points) and 12 s (81 k-points) on 4 vCPUs (AMD EPYC).", "HSE06 single point with band energies (12 atoms, 81 k-points, bands at 1 k-point): 27 s on 16 vCPUs (AMD EPYC).", "HSE06 single point, 3 runs (cell with vacuum): from 46 s (24 atoms, 6 k-points) to 2.5 min (48 atoms, 4 k-points) on 16 vCPUs (AMD EPYC), summing to 4.6 min.", "Together these used 6.9 vCPU-hours.", "These runs were for 3 cuts of its faces together."]}}